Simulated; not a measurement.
{"property": "capture of carriers at a defect's level", "host": "4H-SiC", "formula": "SiC", "space_group": "P6_3mc", "defect": "B on a site of C next to a vacancy of Si", "symbol": "B_C–v_Si", "level": "(+1/0)", "lies_on": "the hexagonal site of C and the hexagonal site of Si", "method": "Every value is calculated by DFT, and not measured, in our plane-wave PAW DFT code. Each is under its method's name: the screened hybrid HSE06; DD-r²SCAN, which is r²SCAN with a share of 1/ε∞ = 0.151 of unscreened exact exchange; the middle-range hybrid HISS; or plain r²SCAN, whose gap is too narrow. The cell has 160 sites, on r²SCAN's lattice, with a shifted 2×2×2 k-mesh and smooth cutoffs centred on 390 eV (HSE06, DD-r²SCAN, HISS and r²SCAN). Each charge's start came from a search of many sites, shapes and spins in r²SCAN and HSE06, on an earlier build. HSE06 relaxed those starts. To find two states that a downhill path joins, one charge's structure is then given the other charge and relaxed. Each method relaxed both states at those spins, and followed each along the line through the minima, with closed shells kept unpolarised. Lower electronic states were searched for at both minima's structures, and not at the other points. The points take a looser SCF tolerance than the default, which moved a test's energy by under 0.2 meV. Where the carrier leaves its orbital on the defect, the difference of the two curves is extended as a straight line. Levels have Kumagai and Oba's correction (Phys. Rev. B 89, 195205), and count from that method's own band edges. The ions beyond the cell are added, as a second vibration that a point charge displaces, to the relaxation energies, Huang–Rhys factors, light, barriers and cross-sections. Cross-sections follow Alkauskas, Yan and Van de Walle (Phys. Rev. B 90, 075202), on each method's anharmonic curves. All take HSE06's electron–phonon coupling with the bands within 26 meV of the edge, uncorrected for the cell's charge, and a point charge's Sommerfeld factor at HSE06's harmonic mean mass. That analysis is by our own code. There is no spin–orbit coupling, dispersion term, vibrational entropy or narrowing of the gap by vibrations.", "lab_check": {"result": "This kind missed most of the marks that were set before it was compared with measurements. Only its levels passed. The figures are HSE06's, mostly for Si, Ge and GaN, and no gate oxide or silicon nitride was checked.", "levels": "Passed in HSE06 and DD-r²SCAN, and missed in the other two. 55 of 57 were found, and missed by 0.13 eV on average (10% of the gap), and by up to 0.67. DD-r²SCAN's missed by 0.13, HISS's by 0.18 and r²SCAN's by 0.28. Differences within a host missed by 0.14 eV, which is 90% of their mean size, though those over 0.2 eV had the right sign in 93% of pairs. The only three in oxides (Ga₂O₃ and ZnO) were all about 0.4 eV too shallow (34 to 71% of their depth). HSE06's gaps of GaN and AlN are 8% too narrow, and the other hybrids' 5 to 16% too wide. Oxides' gaps may be further off.", "relaxation_energies": "Missed. 20 were too large by 0.17 eV on average (53% of the measured mean), as an offset and not a factor, and the other hybrids' were larger still. In GaN about 0.07 eV of that comes from how the measured ones are defined. Changes within a host were good to 28%, and those over 0.1 eV had the right sign in 96% of pairs. Ten phonon energies were 37% too low, largely as they leave out the ions beyond the cell.", "light": "Missed. All 16 energies were too low, by 0.45 eV on average (17%; DD-r²SCAN's missed by 12% and HISS's by 11%) and by up to 1.3 in ZnO, though changes over 0.2 eV within a host all had the right sign. Ten widths in GaN were within 11% on average, but their order was unreliable.", "cross_sections": "Missed badly. 30 of 44 got a value. The 16 that release under three times their relaxation energy were off by a median factor of 10, and by up to 10⁵. The other 14 were off by a median factor of about 6,000, and by up to 10¹⁰ or more, nearly all too low, as were all 7 at attractive centres.", "barriers": "Missed. The cross-sections' own had a value for only 11, which missed by 0.02 eV on average, or as much as their size. Of the 16 classical barriers on the curves, 8 were under 0.1 eV, and the rest were 0.12 to 2.3 eV. So a high barrier or a small cross-section here doesn't show that the real capture is slow."}, "known_error": "A random sample, of 69 levels of 25 defects, was repeated in HSE06 in a cell about twice as large, at one k-point. In gaps over 2 eV the levels moved by 0.3% of the gap on average, the relaxation energies by 1.5% of their mean and the barriers by 5% of theirs. In narrower gaps those were 1.3%, 7% and 27%, the last mostly in a few cases. Cross-sections typically moved under twofold, but at worst by over 10⁵ (in Ge). By the later, fuller set of those repeats, about one in nine distances between the minima, and one in seven Huang–Rhys factors, moved by 10% or more. Searching 26 crossings in all coordinates changed their barriers by about 20% of their mean, and lowered 5 by over 0.1 eV. In a small cell, VASP's HSE06 repeated 172 sums of the two relaxation energies to 0.3% of their mean in the wider gaps, and to 0.5% in the narrower. In one more it ended in another electronic state, and was 55% higher. A barrier that rests on an extended curve is rough. Searching 61 defects again, with three times the random moves, found a lower state at 7 of their 183 stable charges (4%).", "definitions": "Q is the mass-weighted distance along the straight line from the higher charge's minimum (x = 0) to the lower's (x = 1). A charge's relaxation energy is its energy at the other's structure above its own minimum. Its phonon energy is from the cell's curvature along Q about that minimum, and its Huang–Rhys factor counts the phonons in its relaxation. A barrier on the curves is the least classical energy at which the two states meet, with the carrier at its band's edge. Tunnelling or a crossing off the line can make a real activation energy far lower, and a repulsive centre's field adds to it. Marcus's is (released − λ)²/4λ, for the mean relaxation energy λ, where the two are within twofold. A capture is inverted if it releases more than the final charge's relaxation energy. Light's energies are vertical ones, between the level and that band's edge. They're given where they lie in the gap and both charges keep the carrier on the defect, and don't show that it glows. A width is at half height, for a Gaussian. It takes one vibration along the line for all those in the cell, and so is narrower than they would give wherever soft and stiff ones both take part. A cross-section is for direct capture by many phonons alone, into one final structure, and is the coefficient over √(3kT/m), with the density-of-states mass. It leaves out capture through excited or hydrogen-like states, other vibrations, Auger capture and light, so a real one can be far larger. The carrier is taken to be in its band, though many oxides trap holes by themselves. A host's atom between the sites, with an empty site beside it, has sometimes just swung aside by about 1 Å, with its bonds whole. A small v is a vacancy.", "notes_with_values_in_HSE06_unless_they_name_another_method": ["Some of these results are doubtful; see the notes after them."], "band_gap_eV": {"HSE06": 3.14, "DD-r²SCAN": 3.5, "HISS": 3.68, "r²SCAN": 2.61}, "level_above_valence_band_eV": {"HSE06": 2.25, "DD-r²SCAN": 2.34, "HISS": 2.56, "r²SCAN": 1.82}, "distance_between_the_minima_u½Å": {"HSE06": 1.66, "DD-r²SCAN": 1.65, "HISS": 1.72, "r²SCAN": 1.6}, "longest_move_of_an_atom_Å": {"HSE06": 0.19, "DD-r²SCAN": 0.19, "HISS": 0.19, "r²SCAN": 0.18}, "part_of_each_relaxation_energy_from_ions_beyond_the_cell_eV": 0.09, "states": [{"charge": 1, "net_spin_μB": 0, "structure_in_HSE06": "One B lies 0.45 Å from a 4-fold site of Si, with 3 C at 1.63 to 1.64 Å. A 4-fold site of C is empty, 2.35 Å from the B.", "relaxation_energy_eV": {"HSE06": 0.56, "DD-r²SCAN": 0.58, "HISS": 0.62, "r²SCAN": 0.53}, "phonon_energy_meV": {"HSE06": 38, "DD-r²SCAN": 39, "HISS": 39, "r²SCAN": 38}, "Huang_Rhys_factor": {"HSE06": 13.0, "DD-r²SCAN": 13.0, "HISS": 14.0, "r²SCAN": 12.0}}, {"charge": 0, "net_spin_μB": 1, "structure_in_HSE06": "One B lies 0.45 Å from a 4-fold site of Si, with 3 C at 1.63 to 1.64 Å. A 4-fold site of C is empty, 2.35 Å from the B.", "relaxation_energy_eV": {"HSE06": 0.54, "DD-r²SCAN": 0.56, "HISS": 0.59, "r²SCAN": 0.51}, "phonon_energy_meV": {"HSE06": 40, "DD-r²SCAN": 40, "HISS": 41, "r²SCAN": 40}, "Huang_Rhys_factor": {"HSE06": 12.0, "DD-r²SCAN": 12.0, "HISS": 13.0, "r²SCAN": 11.0}}], "electron_capture": {"reaction": "B_C–v_Si(+1) + e⁻ → B_C–v_Si(0)", "centre": "attractive", "energy_released_eV": {"HSE06": 0.89, "DD-r²SCAN": 1.16, "HISS": 1.12, "r²SCAN": 0.78}, "barrier_rests_on_an_extended_curve_in": "HSE06, DD-r²SCAN, HISS and r²SCAN", "barrier_on_the_curves_eV": {"HSE06": 0.06, "r²SCAN": 0.03}, "Marcus's_barrier_eV": {"HSE06": 0.05, "DD-r²SCAN": 0.16, "HISS": 0.11, "r²SCAN": 0.03}, "emitted_light_eV": {"HSE06": 0.36, "DD-r²SCAN": 0.61, "HISS": 0.52, "r²SCAN": 0.27}, "absorbed_light_that_frees_the_carrier_eV": {"HSE06": 1.46, "DD-r²SCAN": 1.74, "HISS": 1.73, "r²SCAN": 1.32}, "direct_multiphonon_cross_section_at_300_K_cm²": {"HSE06": 1.4e-14, "DD-r²SCAN": 1.5e-15, "HISS": 4.6e-15, "r²SCAN": 2.1e-14}, "its_range_among_the_hybrids_in_decades": 1.0, "in_HSE06": {"coupling_eV_per_u½Å": 0.032, "coupling_taken_at": "B_C–v_Si(0)", "Sommerfeld_factor_at_300_K": 9.5, "coefficient_at_300_K_cm³_per_s": 2.8e-07, "cross_section_cm²": {"150 K": 2.1e-14, "450 K": 1.2e-14}, "its_activation_energy_near_300_K_eV": -0.01}}, "hole_capture": {"reaction": "B_C–v_Si(0) + h⁺ → B_C–v_Si(+1)", "centre": "neutral", "energy_released_eV": {"HSE06": 2.25, "DD-r²SCAN": 2.34, "HISS": 2.56, "r²SCAN": 1.82}, "barrier_on_the_curves_eV": {"HISS": "over 2.5"}, "Marcus's_barrier_eV": {"HSE06": 1.3, "DD-r²SCAN": 1.39, "HISS": 1.59, "r²SCAN": 0.81}, "emitted_light_eV": {"HSE06": 1.68, "DD-r²SCAN": 1.76, "HISS": 1.95, "r²SCAN": 1.29}, "its_width_at_0_K_eV": {"HSE06": 0.39, "DD-r²SCAN": 0.4, "HISS": 0.41, "r²SCAN": 0.39}, "absorbed_light_that_frees_the_carrier_eV": {"HSE06": 2.78, "DD-r²SCAN": 2.89, "HISS": 3.16, "r²SCAN": 2.34}, "doubts_on_the_cross_section": "In HSE06 the capture releases over three times its relaxation energy, where one vibration gives far too little, and other routes usually take over.", "direct_multiphonon_cross_section_at_300_K_cm²": {"HSE06": "under 1e-24", "DD-r²SCAN": "under 1e-24", "HISS": "under 1e-24", "r²SCAN": 1.2e-21}, "in_HSE06": {"coupling_eV_per_u½Å": 0.039, "coupling_taken_at": "B_C–v_Si(0)", "Sommerfeld_factor_at_300_K": 1.0}}, "agreement_between_methods": {"the_level_lies": {"in the gap's upper half": "HSE06, DD-r²SCAN, HISS and r²SCAN"}, "the_lower_barrier_on_the_curves_is": {"the electron's": "HSE06, DD-r²SCAN, HISS and r²SCAN"}, "the_electron's_capture_is": {"inverted": "HSE06, DD-r²SCAN, HISS and r²SCAN"}, "the_hole's_capture_is": {"inverted": "HSE06, DD-r²SCAN, HISS and r²SCAN"}, "range_of_λ_among_the_hybrids_as_percent_of_its_mean": 9}, "atoms_in_HSE06": {"orbital_that_takes_the_carrier": "By Löwdin's projections at x = 0.5 and one k-point, which can make like atoms differ, it has 40% on Si2 (mostly p), 11% on Si1 (mostly p) and 10% on Si3 (mostly p), and 7% on the half of the atoms that is furthest from the defect.", "bonds_and_near_distances_that_change_most_Å_from_+1_to_0": ["Si3–C6 1.865 → 1.942", "Si1–C7 1.866 → 1.941", "C4–Si5 1.917 → 1.879", "Si7–C9 1.917 → 1.881", "Si4–C5 1.917 → 1.881", "C8–Si6 1.917 → 1.882"], "columns": "atom | place at x = 0, in Å from the defect's middle | move to x = 1, in Å | moments at x = 0 and 1, in μB | Bader charges likewise", "nearest_atoms": ["B1 | 0.00 0.00 -1.18 | 0.00 0.00 0.00 | 0.00 0.01 | 1.86 1.86", "C1 | -1.41 -0.81 -1.34 | -0.01 0.01 0.00 | 0.00 0.00 | -2.73 -2.74", "C2 | 1.41 -0.81 -1.34 | 0.00 0.00 0.01 | 0.00 0.01 | -2.73 -2.73", "C3 | 0.00 1.63 -1.34 | -0.01 0.00 0.00 | 0.00 0.00 | -2.73 -2.73", "Si1 | -1.55 -0.90 1.85 | 0.05 0.17 -0.02 | 0.00 0.11 | 2.29 2.11", "Si2 | 1.56 -0.90 1.85 | 0.03 -0.01 -0.01 | 0.00 0.33 | 2.30 2.08", "Si3 | 0.00 1.80 1.85 | -0.11 -0.15 -0.03 | 0.00 0.10 | 2.30 2.11", "C4 | 3.04 0.01 1.17 | 0.06 -0.02 0.00 | 0.00 0.04 | -2.82 -2.85", "C5 | -3.03 0.01 1.17 | -0.06 0.02 -0.01 | 0.00 0.04 | -2.82 -2.84", "C6 | 1.52 2.62 1.17 | -0.05 -0.06 0.01 | 0.00 0.00 | -2.82 -2.78", "C7 | -1.51 -2.63 1.17 | 0.02 0.08 0.01 | 0.00 0.00 | -2.82 -2.78", "C8 | -1.53 2.63 1.17 | -0.03 0.03 -0.01 | 0.00 0.04 | -2.82 -2.84", "C9 | 1.51 -2.64 1.17 | 0.04 -0.03 0.00 | 0.00 0.04 | -2.82 -2.85", "Si4 | -4.60 -0.89 1.80 | -0.01 0.01 0.00 | 0.00 0.01 | 2.85 2.86", "Si5 | 4.61 -0.89 1.80 | 0.02 -0.01 0.00 | 0.00 0.02 | 2.85 2.86", "Si6 | -1.53 4.44 1.80 | -0.01 -0.01 0.00 | 0.00 0.01 | 2.85 2.86", "Si7 | 3.08 -3.55 1.80 | 0.01 -0.01 0.00 | 0.00 0.02 | 2.85 2.86"]}, "curves_in_HSE06": {"columns": "x | Q in u½Å | the cell's energy in eV above its own minimum, of B_C–v_Si(+1) | of B_C–v_Si(0). Brackets mark a point that the curve leaves out, as one charge's electrons are changing their state there or before it, and a dash one that wasn't obtained.", "points": ["-2.28 | -3.80 | 2.604 | –", "-1.69 | -2.81 | 1.404 | –", "-1.11 | -1.85 | 0.604 | –", "-0.54 | -0.90 | 0.142 | (0.631)", "0.00 | 0.00 | 0.000 | (0.450)", "0.25 | 0.42 | 0.030 | 0.266", "0.50 | 0.83 | 0.119 | 0.122", "0.75 | 1.25 | 0.267 | 0.031", "1.00 | 1.66 | 0.475 | 0.000", "1.53 | 2.55 | 1.125 | 0.160", "2.01 | 3.35 | 2.000 | 0.637", "2.45 | 4.08 | 3.112 | 1.448", "2.86 | 4.76 | 4.543 | 2.664"]}, "host_crystal": {"primitive_cell_Å": ["3.0779 0.0000 0.0000", "-1.5390 2.6655 0.0000", "0.0000 0.0000 10.0772"], "supercell_matrix": [[0, 4, 0], [2, -1, -1], [-5, -2, 0]], "nearest_image_Å": 12.3, "means_over_directions_in_r²SCAN": {"optical_permittivity": 6.64, "static_permittivity": 10.0, "mean_longitudinal_optical_phonon_meV": 121}, "masses_of_one_band_and_valley_in_HSE06": {"electron": {"density_of_states": 0.35, "harmonic_mean": 0.34}, "hole": {"density_of_states": 1.6, "harmonic_mean": 0.68}}}, "notes_on_the_results": {"notes_with_values_in_HSE06_unless_they_name_another_method": ["The search for starts, in HSE06 or r²SCAN, met a state well under its own lowest B_C–v_Si(+1), at this charge or another, in which the host had rearranged further or another defect had formed. That state wasn't taken as a start.", "In the search for starts B_C–v_Si(+1) had another spin within 0.1 eV, so its spin is undecided.", "In B_C–v_Si(+1) an atom has taken another's site.", "The search for starts, in HSE06 or r²SCAN, met a state well under its own lowest B_C–v_Si(0), at this charge or another, in which the host had rearranged further or another defect had formed. That state wasn't taken as a start.", "In B_C–v_Si(0) an atom has taken another's site.", "In HSE06, DD-r²SCAN, HISS and r²SCAN the carrier changes its orbital on the defect between the minima. The curves keep to one orbital, so barriers beyond that change are less sure."]}, "run_times": ["HSE06 relaxation and search for lower electronic states in our DFT code, 3 runs (159 atoms): 24 to 29 s each on one H100.", "HSE06 in our DFT code: both charges' relaxations, the points of both curves, and the searches for lower electronic states (159 atoms): 163 s on one H100.", "HSE06 relaxation of the perfect supercell, and band edges in the primitive cell, in our DFT code (160 atoms): 12 s on one H200.", "HSE06 electron–phonon couplings with the band edges in our DFT code (159 atoms): 104 s on one H100.", "DD-r²SCAN in our DFT code: both charges' relaxations, the points of both curves, and the searches for lower electronic states (159 atoms): 203 s on one H100.", "DD-r²SCAN relaxation of the perfect supercell, and band edges in the primitive cell, in our DFT code (160 atoms): 15 s on one H100.", "HISS in our DFT code: both charges' relaxations, the points of both curves, and the searches for lower electronic states (159 atoms): 195 s on one H100.", "HISS relaxation of the perfect supercell, and band edges in the primitive cell, in our DFT code (160 atoms): 33 s on one H200.", "r²SCAN in our DFT code: both charges' relaxations, the points of both curves, and the searches for lower electronic states (159 atoms): 785 s on 32 vCPUs (Intel Xeon 6975P-C).", "r²SCAN relaxation of the perfect supercell, and band edges in the primitive cell, in our DFT code (160 atoms): 17 s on 32 vCPUs (AMD EPYC)."]}